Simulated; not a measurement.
{"formula": "CuGaS2", "space_group": "I-42d", "property": "how the gap and the moments change with volume and pressure", "method": {"name": "a calculation under pressure, starting from the crystal as relaxed in AM05", "program": "VASP 6.6.1", "run_in": "AM05", "as_run": ["VASP calculated the response to pressure, in AM05."], "in_general": "The crystal is held at 2% less and more volume, or 1% if its gap is narrow, with its shape and atoms relaxed, in the ground state's own method and magnetic order. The gap is that method's own, and not a hybrid's. No slope counts where the two sides differ widely, as when another band edge or spin state takes over. Our DFT code or VASP gives each cell's forces, stress, moments and levels. Our DFT code relaxes the atoms, and our own scripts do so for VASP, whose stress they correct for its cutoff. They also choose the cells and take differences."}, "structure": {"cell": {"a": 5.292, "c": 10.504}, "sites": [["Cu", "4a", 0, 0, 0], ["Ga", "4b", 0, 0, 0.5], ["S", "8d", 0.2462, 0.25, 0.125]], "relaxed_in": "AM05", "starting_structure": "a measured one from the Crystallography Open Database"}, "values": {"gap's_slope_with_the_logarithm_of_the_volume_in_eV": -5.07, "gap's_slope_with_pressure_in_meV_per_GPa": 59.6, "least_direct_gap's_slope_with_the_logarithm_of_the_volume_in_eV": -5.07, "growth_of_the_moments_for_1%_more_volume_in_%": null, "bulk_modulus_under_hydrostatic_pressure_in_GPa": 85}, "notes_on_the_results": {"notes": ["VASP calculated the response to pressure, in AM05.", "Under pressure: with 2% less and more volume (steps of 0.02 in ln V), and the shape and atoms relaxed, the pressure changes by +1.77 and −1.63 GPa, which is a bulk modulus of 85.0 GPa. Each 1% of volume changes a by 0.34% and c by 0.32%.", "The AM05 gap changes by +102 meV when squeezed and by −100 meV when stretched, so dE/d ln V is −5.07 eV and dE/dP is 59.6 meV per GPa.", "The gap stays direct, so the least direct gap has the same slope."]}, "run_times": {"this_calculation": ["The learned potential PET-OMat, finite-difference Hessian to precondition DFT's relaxation, 5 runs (8 atoms): 8 to 12 s each on 4 vCPUs (AMD EPYC), summing to 54 s.", "VASP, AM05 relaxation in a fixed cell, 5 runs (8 atoms, 245 k-points): from 25 s (1 step) to 43 s (2 steps) on 16 vCPUs, summing to 2.8 min.", "VASP, AM05 single point with band energies, 3 runs (8 atoms, 147 k-points, bands at 40 k-points): 38 to 45 s each on 16 vCPUs, summing to 2.1 min.", "Together these used 81 vCPU-minutes."]}}